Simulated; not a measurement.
{"property": "core-level binding energies and their shifts (XPS)", "surface": "bare Cu(111)", "species": "What this step leaves on the surface.", "step": "Dissociative adsorption, on bare Cu(111): AlCl₃ monomer dissociates at its bond to Cl", "equation": "AlCl₃ → AlCl₂* + Cl*", "notation": "A star marks what is bound to the surface. AlCl₃ arrives as a monomer. Such compounds can form dimers or chains, and the energies leave out what it takes to part those.", "molecules": ["AlCl₃, aluminium trichloride"], "structure_from": "r²SCAN+rVV10 in our DFT code relaxed it, after a search with a learned potential. In that functional the step's energy is -1.55 eV, where a negative one is downhill. That doesn't show that the step occurs, and the product may have lower forms.", "series": ["Core levels after a step on several surfaces: AlCl₃ monomer dissociates at its bond to Cl, changing the surface", "Core levels after a step on bare Cu(111): MCl₃ dissociates at its bond to Cl, changing the central atom M", "Core levels after a step on bare Cu(111): AlL₃ dissociates at its bond to L, changing the ligand L"], "slab": "The slab was cut from the bulk crystal, with 4 atomic layers. The lowest 2 are held at the bulk's places. Here its cell has 64 Cu, Al and 3 Cl in all, on 0.88 nm², which makes 1.14 of the added species per nm².", "definition": "A binding energy is the energy that takes one electron out of that atom's core shell, with the other electrons relaxed and the nuclei held, as in the main line of an X-ray photoelectron spectrum (XPS). It counts from the Fermi level. For a shift from a gas, the clean face's work function is added. A shift is this line less the other, so that a positive one is a higher binding energy. Its initial-state part is the change in the depth of the shell's Kohn–Sham level without a hole, and its final-state part is the rest, which is negative where the hole is better screened. Satellites, multiplets and vibrations are left out.", "method": "Plane-wave PAW DFT in VASP 6.6.1, in r²SCAN, RPBE and PBEsol, all on that one structure, with a cutoff of 450 eV, real-space projectors, Gaussian smearing of 0.15 eV, a shifted 4×4 mesh, and the Coulomb kernel cut off across the vacuum. The PAW files are Cu, Al_GW and Cl_GW. Each energy is the difference of two self-consistent total energies, with and without the hole (ΔSCF). The hole is spherical and has no spin, and the rest of the core is frozen. The runs have no spin. The electron goes to the Fermi level. Our own classical correction, for a charge and its mirror image with the calculated dipole, takes out the repulsion of the hole's periodic images. Charges are Bader's, from critic2, and count the hole's own. They're only a rough guide to a shift, since a hole makes its atom's basin swell, and the border between two atoms of one element moves easily. So a species' gain of Bader electrons overstates what the hole draws from the slab, most of all where its atom is bonded to the surface. A bond here is a distance within about 0.4 Å of the sum of two covalent radii.", "scale": "The calculation gives only differences, so each functional is made to match one measured line of each element, which no shift depends on: Al 2p3/2 at 72.7 eV from the Fermi level in aluminium (as given by Preobrajenski et al., 2021); Cl 2p3/2 at 207.39 eV in HCl gas (as given by Beach, 1985); Cu 2p3/2 at 932.7 eV from the Fermi level in copper (as given by the X-Ray Data Booklet).", "known_errors": "Our lab check was on faces of metals, clean and with atoms or small molecules. r²SCAN missed 19 measured shifts of the substrate's own top atoms by 0.07 eV on average, or 20% of their mean size (RPBE by 0.06 eV and PBEsol by 0.06 eV), and by 0.1 at most, and had the right sign in 15 of the 15 of 0.2 eV or more. It missed 34 binding energies by 0.20 eV on average, or 0.05% (RPBE by 0.26 eV and PBEsol by 0.27 eV), and by 0.7 at most. In a change of those from one species or surface to another it missed by 0.29 eV, or 23% of the changes' mean size. That met our own marks. It had no case like this one, with such a species on this sort of substrate, so these values' errors may be larger. The scale of Al is set in a metallic crystal, and carries over to other materials less well. On such scales r²SCAN's binding energies of gases were off from measurements by -0.1 to +0.1 eV for Sn, -1.2 to -0.3 eV for Ti, -1.1 to -0.3 eV for Cr, +0.3 to +0.4 eV for Fe and +0.2 to +0.9 eV for Co (at most 0.3%), and no other element was tested. A distance between such a line and another element's has that error too, and shifts between like compounds should be surer. On the molecules by which we chose the PAW files, r²SCAN's shifts differed on average from those of all-electron PySCF, whose whole core relaxes, by 0.15 eV for Al (6%; 6 molecules; 0.09 eV in the final-state part alone), 0.09 eV for Cl (3%; 7 molecules; 0.03 eV in the final-state part alone) and 0.09 eV for Cu (16%; 3 molecules; 0.10 eV in the final-state part alone). In tests on Al, Cu or Ru, a line moved by 0.02 eV on average and 0.07 at most with the holes twice as far apart, at the same coverage (6 holes, in PBEsol); by 0.01 eV on average and 0.02 at most with a finer k-mesh (6 holes, in PBEsol); by 0.04 eV on average and 0.14 at most with a cutoff of 600 eV and exact projectors (6 holes, in r²SCAN). At the top of a tall species the holes' distance moved one by 0.11 eV. No thicker slab of a metal was tested. No shift of a surface species from a free molecule was checked against measurements, and such a one also has the error of the face's vacuum level. The lines are for this coverage, and include the field of the species in the other cells. In three PBEsol tests outside metals, a quarter of the coverage moved a line by 0.14 to 0.37 eV, or 14 to 27% of the species' change to the vacuum level. A line also depends on its structure: bonds 0.02 Å shorter moved one molecule's Hf 4f by 0.22 eV.", "substrate": {"about": "Its own lines are of a hole in a supercell of 64 atoms of the bulk crystal, at the slab's calculated lattice. The scales' crystals have lattices of their own, so even a pure metal's line can differ a little from the one that sets its scale.", "binding_energy_eV": {"Cu 2p3/2": {"r²SCAN": 932.8, "RPBE": 932.81, "PBEsol": 932.81}}, "clean_face's_work_function_eV": {"r²SCAN": 4.85, "RPBE": 4.61, "PBEsol": 4.92}, "work_function_with_the_species_in_r²SCAN_eV": 5.45}, "lines": [{"line": "Al 2p3/2", "atom": "Al1", "which_is": "Al in AlCl2, bonded to 2 Cl, and to 3 Cu of the surface", "atoms_like_it_with_itself": 1, "bond_lengths_ang": {"Cl": [2.1, 2.18], "surface Cu": [2.42, 2.42, 2.86]}, "height_over_the_clean_face's_outermost_heavy_atom_ang": 2.0, "binding_energy_eV": {"r²SCAN": 73.56, "RPBE": 73.55, "PBEsol": 73.52}, "shifts": [{"from": "free AlCl3's Al bonded to 3 Cl", "eV": {"r²SCAN": -4.23, "RPBE": -4.23, "PBEsol": -3.96}, "initial-state_part_in_r²SCAN_eV": -1.01, "final-state_part_in_r²SCAN_eV": -3.22}], "in_r²SCAN": {"bader_charge_without_and_with_the_hole_e": [1.99, 1.29], "species'_gain_of_bader_electrons_with_the_hole": 1.5, "correction_for_the_hole's_images_already_included_eV": -0.01}}, {"line": "Cl 2p3/2", "atom": "Cl2", "which_is": "Cl, bonded to 3 Cu of the surface", "atoms_like_it_with_itself": 1, "bond_lengths_ang": {"surface Cu": [2.35, 2.35, 2.36]}, "height_over_the_clean_face's_outermost_heavy_atom_ang": 1.9, "binding_energy_eV": {"r²SCAN": 198.3, "RPBE": 198.37, "PBEsol": 198.38}, "shifts": [{"from": "free AlCl3's Cl bonded to Al", "eV": {"r²SCAN": -3.28, "RPBE": -3.36, "PBEsol": -3.14}, "initial-state_part_in_r²SCAN_eV": 0.14, "final-state_part_in_r²SCAN_eV": -3.42}], "in_r²SCAN": {"bader_charge_without_and_with_the_hole_e": [-0.53, -0.02], "species'_gain_of_bader_electrons_with_the_hole": 0.54, "correction_for_the_hole's_images_already_included_eV": -0.01}}, {"line": "Cl 2p3/2", "atom": "Cl3", "which_is": "Cl in AlCl2, bonded to Al, and to Cu of the surface", "atoms_like_it_with_itself": 1, "bond_lengths_ang": {"Al": [2.18], "surface Cu": [2.59]}, "height_over_the_clean_face's_outermost_heavy_atom_ang": 2.7, "binding_energy_eV": {"r²SCAN": 198.51, "RPBE": 198.55, "PBEsol": 198.52}, "shifts": [{"from": "free AlCl3's Cl bonded to Al", "eV": {"r²SCAN": -3.07, "RPBE": -3.19, "PBEsol": -2.99}, "initial-state_part_in_r²SCAN_eV": -0.22, "final-state_part_in_r²SCAN_eV": -2.85}], "in_r²SCAN": {"bader_charge_without_and_with_the_hole_e": [-0.76, -0.08], "species'_gain_of_bader_electrons_with_the_hole": 0.6, "correction_for_the_hole's_images_already_included_eV": -0.05}}, {"line": "Cl 2p3/2", "atom": "Cl4", "which_is": "Cl in AlCl2, bonded to Al", "atoms_like_it_with_itself": 1, "bond_lengths_ang": {"Al": [2.1]}, "height_over_the_clean_face's_outermost_heavy_atom_ang": 3.6, "binding_energy_eV": {"r²SCAN": 198.62, "RPBE": 198.67, "PBEsol": 198.62}, "shifts": [{"from": "free AlCl3's Cl bonded to Al", "eV": {"r²SCAN": -2.96, "RPBE": -3.06, "PBEsol": -2.9}, "initial-state_part_in_r²SCAN_eV": -0.75, "final-state_part_in_r²SCAN_eV": -2.21}], "in_r²SCAN": {"bader_charge_without_and_with_the_hole_e": [-0.8, -0.05], "species'_gain_of_bader_electrons_with_the_hole": 0.7, "correction_for_the_hole's_images_already_included_eV": -0.15}}, {"line": "Cu 2p3/2", "atom": "Cu5", "which_is": "surface Cu bonded to 9 Cu, and to Cl and Al of the species", "atoms_like_it_with_itself": 1, "bond_lengths_ang": {"Cu": "2.50 to 2.57", "species Cl": [2.59], "species Al": [2.86]}, "height_over_the_clean_face's_outermost_heavy_atom_ang": 0.1, "binding_energy_eV": {"r²SCAN": 932.54, "RPBE": 932.54, "PBEsol": 932.54}, "shifts": [{"from": "the substrate's own line", "eV": {"r²SCAN": -0.27, "RPBE": -0.27, "PBEsol": -0.27}, "initial-state_part_in_r²SCAN_eV": -0.36, "final-state_part_in_r²SCAN_eV": 0.09}], "in_r²SCAN": {"bader_charge_without_and_with_the_hole_e": [0.11, 0.61], "correction_for_the_hole's_images_already_included_eV": 0.0}}, {"line": "Cu 2p3/2", "atom": "Cu6", "which_is": "surface Cu bonded to 9 Cu, and to Al of the species", "atoms_like_it_with_itself": 2, "bond_lengths_ang": {"Cu": "2.46 to 2.57", "species Al": [2.42]}, "height_over_the_clean_face's_outermost_heavy_atom_ang": 0.0, "binding_energy_eV": {"r²SCAN": 932.99, "RPBE": 933.0, "PBEsol": 932.99}, "shifts": [{"from": "the substrate's own line", "eV": {"r²SCAN": 0.19, "RPBE": 0.19, "PBEsol": 0.18}, "initial-state_part_in_r²SCAN_eV": 0.22, "final-state_part_in_r²SCAN_eV": -0.03}], "in_r²SCAN": {"bader_charge_without_and_with_the_hole_e": [-0.37, 0.15], "correction_for_the_hole's_images_already_included_eV": 0.0}}, {"line": "Cu 2p3/2", "atom": "Cu7", "which_is": "surface Cu bonded to 9 Cu, and to Cl of the species", "atoms_like_it_with_itself": 3, "bond_lengths_ang": {"Cu": "2.47 to 2.62", "species Cl": [2.35]}, "height_over_the_clean_face's_outermost_heavy_atom_ang": 0.1, "binding_energy_eV": {"r²SCAN": 932.55, "RPBE": 932.55, "PBEsol": 932.56}, "shifts": [{"from": "the substrate's own line", "eV": {"r²SCAN": -0.25, "RPBE": -0.26, "PBEsol": -0.25}, "initial-state_part_in_r²SCAN_eV": -0.36, "final-state_part_in_r²SCAN_eV": 0.11}], "in_r²SCAN": {"bader_charge_without_and_with_the_hole_e": [0.14, 0.64], "range_of_the_like_atoms'_initial-state_shifts_from_this_one_eV": [-0.05, 0.01], "correction_for_the_hole's_images_already_included_eV": 0.0}}], "agreement_of_the_functionals": {"shifts_whose_sign_they_agree_on": 7, "shifts_whose_sign_they_disagree_on": 0, "their_mean_span": "0.12 eV, or 6% of the shifts' mean size"}, "clean_face's_top_atoms'_binding_energies_in_r²SCAN_eV": ["Cu bonded to 9 Cu, 0.0 Å deep: 932.48", "Cu bonded to 12 Cu, 2.0 Å deep: 932.77"], "structure": {"about": "In Å, with z along the outward normal. The atoms with lines are numbered, and the rest of the species and the slab's nearest atoms follow.", "cell_ang": [[10.07, 0.0, 0.0], [-5.035, 8.721, 0.0], [0.0, 0.0, 20.0]], "atoms": ["Al1 0.00 0.00 0.00", "Cl2 4.38 -1.85 -0.16", "Cl3 1.79 1.05 0.68", "Cl4 -1.18 -0.68 1.60", "Cu5 1.84 1.08 -1.91", "Cu6 0.56 -1.14 -2.06", "Cu7 5.68 -1.09 -1.96", "Cu 4.37 -3.35 -1.97", "Cu 3.06 -1.10 -1.97", "Cu -0.70 1.06 -2.06", "Cu -1.89 -1.10 -1.97", "Cu 6.88 -0.40 -4.01", "Cu 0.59 -2.57 -4.07", "Cu 1.87 -0.38 -4.02", "Cu 6.89 1.09 -2.01", "Cu -0.67 -3.30 -2.00", "Cu -0.67 -0.39 -4.11", "Cu 0.59 3.24 -2.03", "Cu 1.82 -3.31 -2.04", "Cu 3.11 3.26 -2.02", "Cu 4.38 1.10 -2.04", "Cu 6.92 -3.31 -2.04", "Cu 5.62 -2.56 -4.04", "Cu 4.37 -0.40 -4.03", "Cu 3.09 1.78 -4.03", "Cu 0.60 1.78 -4.05", "Cu 8.15 -2.55 -4.04", "Cu 3.11 -2.56 -4.04", "Cu 5.63 1.79 -4.06"]}, "run_times": ["the ground state of a slab in VASP, in PBEsol and then RPBE and then r²SCAN (68 atoms): 2,557 s on 16 vCPUs (Intel Xeon).", "a core hole of a slab in VASP, in PBEsol and then RPBE and then r²SCAN, 7 runs (68 atoms): 1,641 to 3,488 s each on 16 vCPUs (AMD EPYC, Intel Xeon)."]}